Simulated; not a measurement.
{"step": "cyclo[C(CHC)CHCHCHCH]* → cyclo[C(CC)CHCHCHCH]* + H*", "face": "RuAl(110)", "about": "Part of a network of reactions for the thermal atomic layer deposition of RuAl on itself. The slab was cut from the crystal at rev-vdW-DF2's lattice (a = 2.993 Å), and is 6.3 Å thick, with its lowest 50% of atoms held and Al and Ru outermost. In rev-vdW-DF2 its surface energy is 42% above that of the lowest face that was tried, (100), at chemical potentials midway between those of the film's equilibria with its two neighbouring solids. In rev-vdW-DF2's tests of this slab with Cl, CO and an adatom, a finer k-mesh than the energies' moved an energy of adsorption by up to 0.007 eV (0.4%), a wider cell (where the site was the same) by 0.01 eV (0.6%), and more held layers by 0.05 eV (2.7%), where the percentages are of those energies' mean size. The clean slab has no moment in rev-vdW-DF2, but r²SCAN+rVV10 has a magnetic state that is 1 meV an atom lower, which isn't used.", "method": "Plane-wave PAW DFT in our DFT code. rev-vdW-DF2 made the structures and vibrations, from starts that learned potentials proposed, and r²SCAN+rVV10, optB88-vdW and RPBE are single points on those structures. optB88-vdW is close kin to rev-vdW-DF2, so their agreement shows little, and RPBE has no dispersion, so it binds large fragments too weakly. A star marks what is adsorbed. Each fragment is alone in its cell on a clean face, where a film that grows is crowded and rough. Energies are electronic, with no zero-point energy unless they say so. The slab is Al32Ru32, with its lowest 32 atoms held, in a cell of 1.01 nm² by 22.5 Å, with a dipole correction. Its k-mesh is 2×2 shifted for structures and 3×3 for energies, which are extrapolated from a Gaussian smearing of 0.2 eV. Each energy had a search for lower electronic states. rev-vdW-DF2's also tested for a magnet, and the other methods have spin only where it found one. Wavenumbers are with the slab held still, so by the reduced mass the stretch of a bond to one of its atoms is too low, by up to about half where that atom is much the lighter. Reactants and products are each at their lowest found, and apart, from runs that aren't among those timed here. Atoms count as bonded within 1.22 times the sum of their covalent radii plus 0.1 Å, and hollows of different stacking aren't told apart.", "search": "The learned potential PET-MAD began 18 scans and 40 guesses with the bonds half made, and refined the lowest, which it also tried at 24 other places. Another learned potential climbed from 32 copies of the lowest tops. DFT tried 2 of the lowest paths, and a lower one may exist. Moves between sites and conformers are taken to be faster than the step. One calculator jumped between all these structures, which is the likely cause of any warning on its trajectory's energy.", "known_errors": ["Against 15 barriers of small molecules on Ru, Rh, Ir and NiAl, derived from measurements (three are those of functionals that match molecular beams, one of them RPBE), the mean absolute error was 0.41 eV (46% of the mean size) in rev-vdW-DF2, 0.50 (55%) in r²SCAN+rVV10, 0.35 (39%) in optB88-vdW and 0.16 (18%) in RPBE. On average rev-vdW-DF2 put the 7 from the gas 0.56 eV (77%) too low, the 5 splittings on the surface 0.29 eV (31%) too low and the 3 recombinations 0.28 eV (22%) too high. In rev-vdW-DF2, 29 differences between them of over 0.2 eV (0.87 on average) were 58% off, and 86% had the right sign. So rev-vdW-DF2 missed our pass mark (0.2 eV and 25%, with differences under 50% off and 85% right in sign). RPBE met it. Trends between faces are barely tested. No measured case had a halogen, a precursor or a large ligand, or was on Mo or a silicide.", "A random 162 steps were searched again on PET-MAD alone, about three times as hard and from another seed. In rev-vdW-DF2 its top was over 0.1 eV lower (about 14% of a typical barrier) in 24, and that much higher in 11. Only 10 of the lower ones were converged saddles that lead to the products, and those were at most 0.5 eV lower.", "As a test of the program alone, VASP made r²SCAN+rVV10 single points on the same structures for 1099 steps of smaller fragments without spin. Its barriers differed from our DFT code's by a mean 0.004 eV (0.6% of their mean size), and by at most 0.03."], "outcome": "The top is a saddle that was converged on DFT's forces, with a negative curvature along its mode. DFT relaxations from its two sides gave the structures before and after it. Those could stop at 0.05 eV/Å, so either may be a shelf and no true minimum.", "top_above_the_reactants_eV": {"rev-vdW-DF2": 0.75, "r²SCAN+rVV10": 0.71, "optB88-vdW": 0.8, "RPBE": 0.82, "range": "0.11 eV, 14% of their mean size (0.09 eV without RPBE)"}, "reaction_energy_eV": {"rev-vdW-DF2": 0.04, "r²SCAN+rVV10": -0.11, "optB88-vdW": 0.11, "RPBE": 0.13, "range": "0.24 eV, of values near zero (0.22 eV without RPBE)", "signs": "differ"}, "rates": {"about": "By transition-state theory, at kT/h over the highest in free energy of the top and the two sides, with no tunnelling, diffusion or count of equivalent paths. Where two fragments meet, a constant is per site, and is to be multiplied by both coverages. The adsorbate's atoms vibrate harmonically on a rigid slab, with imaginary modes and those under 50 cm⁻¹ raised to that, which understates the entropy of what is loosely bound.", "°C": [200, 300, 400], "forward": {"rev-vdW-DF2_zero_point_change_to_the_top_eV": -0.14, "rev-vdW-DF2_prefactor_over_the_top_at_300_°C_per_s": "6.4e+12", "log10_rate_constant_per_s": {"rev-vdW-DF2": [6.2, 7.4, 8.3], "r²SCAN+rVV10": [6.6, 7.7, 8.5], "optB88-vdW": [5.7, 7.0, 7.9], "RPBE": [5.4, 6.8, 7.7], "range": [1.2, 0.9, 0.8], "range_without_RPBE": [0.9, 0.7, 0.6]}}, "backward": {"rev-vdW-DF2_zero_point_change_to_the_top_eV": -0.03, "rev-vdW-DF2_prefactor_over_the_top_at_300_°C_per_s": "1.4e+13", "log10_rate_constant_per_s": {"rev-vdW-DF2": [5.8, 7.2, 8.1], "r²SCAN+rVV10": [4.7, 6.2, 7.3], "optB88-vdW": [6.1, 7.4, 8.3], "RPBE": [6.0, 7.3, 8.2], "range": [1.4, 1.2, 1.0], "range_without_RPBE": [1.4, 1.2, 1.0]}}}, "in_rev-vdW-DF2": {"apart": {"cyclo[C(CHC)CHCHCHCH]*": "C to 1 Al and 2 Ru; C to 1 Ru (×4); C to 1 Al; C to 1 Al and 1 Ru", "cyclo[C(CC)CHCHCHCH]*": "C to 1 Al and 2 Ru; C to 1 Al and 1 Ru; C to 1 Al; C to 1 Ru (×4)", "H*": "H to 2 Ru"}, "along_the_path": {"before": {"eV_against_the_top_on_the_structures_mesh": -0.76, "parting_C2–H3_Å": 1.1, "bonded": "C to 1 Al and 2 Ru; C to 1 Ru (×4); C to 1 Al; C to 1 Al and 1 Ru"}, "top": {"eV_against_the_top_on_the_structures_mesh": 0.0, "parting_C2–H3_Å": 1.67, "bonded": "C to 1 Al and 2 Ru; C to 1 Al and 1 Ru; H to 1 Ru; C to 1 Al; C to 1 Ru (×4)"}, "after": {"eV_against_the_top_on_the_structures_mesh": -0.66, "parting_C2–H3_Å": 3.04, "bonded": "C to 1 Al and 2 Ru; C to 1 Al and 1 Ru; H to 2 Ru; C to 1 Al; C to 1 Ru (×4)"}}, "at_the_top": {"bonds_to_the_slab_Å": {"C1–Ru(s)": [1.88, 2.16], "C1–Al(s)": [2.31], "C2–Ru(s)": [2.23], "C2–Al(s)": [2.31], "H3–Ru(s)": [1.69], "C4–Al(s)": [2.37], "C5–Ru(s)": [2.21], "C7–Ru(s)": [2.28], "C9–Ru(s)": [2.24], "C11–Ru(s)": [2.28]}, "own_bonds_Å": {"C1–C2": 1.35, "C2–C4": 1.42, "C4–C5": 1.45, "C5–C7": 1.44, "C7–C9": 1.49, "C4–C11": 1.5, "C9–C11": 1.43}, "bader_charge_e": -1.41, "bader_charges_e": {"C1": -0.56, "C2": -0.3, "C4": -0.11, "C5": -0.12, "C7": -0.14, "C9": -0.13, "C11": -0.16}, "work_function_eV": {"clean": 4.91, "with_it": 4.44}, "d_band_centre_of_the_bonded_atoms_when_clean_eV": -0.83, "largest_move_of_a_slab_atom_Å": 0.24, "wavenumbers_cm-1": "857i 104 139 204 270 313 331 341 404 427 506 560 583 587 654 742 753 772 789 869 884 932 992 1030 1140 1209 1238 1286 1350 1359 1478 1702 3083 3092 3100 3104", "structure_Å": "C1 0.00 0.00 1.31; C2 0.14 -1.23 1.85; H3 -1.12 -2.28 1.52; C4 1.34 -1.92 2.12; C5 1.57 -3.35 2.23; H6 0.83 -4.05 2.63; C7 2.99 -3.56 2.20; H8 3.47 -4.45 2.60; C9 3.67 -2.24 2.23; H10 4.62 -2.11 2.76; C11 2.66 -1.23 2.17; H12 2.75 -0.24 2.63; Al(s) 1.30 -1.23 -0.14; Ru(s) -1.37 -1.25 0.20; Ru(s) 0.35 1.30 0.00; Ru(s) 2.09 -3.72 0.11; Ru(s) 3.81 -1.31 0.20"}}, "run_times": ["a search for a fragment's poses with the learned potential PET-MAD (76 atoms): 826 s on 16 vCPUs (Intel Xeon).", "a search for a step's saddles with the learned potential PET-MAD (76 atoms): 296 s on 16 vCPUs (AMD EPYC).", "rev-vdW-DF2 search for a saddle and its ends in our DFT code, with the learned potential PET-MAD choosing the steps (76 atoms): 487 s on 16 vCPUs (AMD EPYC).", "rev-vdW-DF2 relaxation of a slab in our DFT code (64 atoms): 22 s on 16 vCPUs (AMD EPYC).", "rev-vdW-DF2 single point on a slab in our DFT code, with a search for lower electronic states, 3 runs (64 to 76 atoms): 40 to 566 s each on 16 vCPUs (AMD EPYC, Intel Xeon).", "r²SCAN+rVV10 single point on a slab in our DFT code, with a search for lower electronic states, 2 runs (64 to 76 atoms): 60 to 114 s each on 16 vCPUs (AMD EPYC).", "optB88-vdW single point on a slab in our DFT code, with a search for lower electronic states, 2 runs (64 to 76 atoms): 61 to 93 s each on 16 vCPUs (Intel Xeon).", "RPBE single point on a slab in our DFT code, with a search for lower electronic states, 2 runs (64 to 76 atoms): 22 to 25 s each on 16 vCPUs (Intel Xeon).", "searches for saddles and their ends with a learned potential, and not DFT (76 atoms): 14 s on one shared H100.", "rev-vdW-DF2 force constants of an adsorbate by finite differences in our DFT code, 2 runs (76 atoms): 410 to 842 s each on 16 vCPUs (AMD EPYC, Intel Xeon)."]}